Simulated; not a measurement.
{"formula": "LaYNi2P2", "space_group": "P-3m1", "property": "relaxed structure and formation energy", "method": {"name": "r²SCAN", "program": "dft", "known_error": "On compounds other than oxides and halides in our tests, it missed measured formation enthalpies by 0.06 eV per atom and volumes by 1.6% on average. Its competing phases and elements may have used one too. Put on one zero, their energies agreed within 0.13 meV per atom in nine of ten, but about one magnetic run in fifty ended in another state."}, "notes": ["A learned potential took the relaxation's first steps, and DFT finished it. No distortion of lower symmetry was looked for, except any that an order of spins or orbitals brings, so the crystal may be unstable against one.", "The hull is built from a list of measured and predicted phases of these elements, in the same method. Most of those were relaxed by a learned potential and then loosely by DFT, which in a few left the potential's cell as it was.", "In our tests the cohesive energies of 22 transition metals missed by 0.4 eV per atom on average, and a compound carries its elements' errors in proportion.", "The states at the Fermi level are averaged over about 0.1 eV.", "Our list of phases has no other structure of this formula, so none was compared."], "structure": {"cell": {"a": 3.933, "c": 8.027}, "sites": [["La", "1a", 0, 0, 0], ["Y", "1b", 0, 0, 0.5], ["Ni", "2d", "1/3", "2/3", 0.2581], ["P", "2d", "1/3", "2/3", 0.7337]], "relaxed_in": "r²SCAN", "before_relaxation": {"source": "a calculated one from the Alexandria database", "space_group": "P-3m1", "cell": {"a": 3.952, "c": 8.02}, "sites": [["La", "1a", 0, 0, 0], ["Y", "1b", 0, 0, 0.5], ["Ni", "2d", "1/3", "2/3", 0.2582], ["P", "2d", "1/3", "2/3", 0.735]]}}, "values": {"formation_energy_eV_per_atom": -1.303, "energy_above_hull_meV_per_atom": 3, "cohesive_energy_eV_per_atom": 5.32, "band_gap_eV": 0.0, "states_at_fermi_level_per_eV_per_atom": 0.45, "unenhanced_sommerfeld_coefficient_mJ_per_K2_per_mol_of_atoms": 1.06, "density_g_per_cm3": 6.29, "volume_Å3_per_atom": 17.92, "magnetic_order": "none", "dimensions_of_bonding": 3, "is_polar": false, "nearest_neighbours_Å": {"Ni–P": 2.27, "Y–P": 2.95, "La–Ni": 3.07}, "neighbours": {"La": "6 Ni at 3.07 Å, 6 P at 3.12 Å and 6 La at 3.93 Å [LaP₆ octahedron, angles 78 to 102°]", "Y": "6 P at 2.95 Å and 6 Ni at 2.99 Å [YP₆ octahedron, angles 84 to 96°]", "Ni": "3 P at 2.27 Å, 3 Y at 2.99 Å and 3 La at 3.07 Å [NiP₃ trigonal plane]", "P": "3 Ni at 2.27 Å, 3 Y at 2.95 Å and 3 La at 3.12 Å"}, "shortest_distances_of_other_pairs_Å": {"Y–Y": 3.93, "Ni–Ni": 3.93}, "lowest_mixture_of_other_formulas": [{"formula": "LaNiP", "space_group": "P6_3/mmc", "share_of_atoms": 0.5, "formation_energy_eV_per_atom": -1.277}, {"formula": "YNiP", "space_group": "P6_3/mmc", "share_of_atoms": 0.5, "formation_energy_eV_per_atom": -1.334, "structure_is_from": "the Materials Project"}], "energy_above_that_mixture_meV_per_atom": 3}, "notes_on_the_results": {"notes": ["Through its 6 P, La shares faces with 2 Y, edges with 6 La and 6 Ni, and corners with 12 Y and 6 Ni. Through its 6 P, Y shares faces with 2 La, edges with 6 Y and 6 Ni, and corners with 12 La and 6 Ni. Through its 3 P, Ni shares edges with 3 La and 3 Y, and corners with 3 La, 3 Y and 6 Ni (Ni–P–Ni 120°).", "The formation energy is relative to double hcp La, hcp Y (ferromagnetic in r²SCAN, unlike the real metal; the moments lower that metal by about 40 meV per Y atom), ferromagnetic fcc Ni and black P (measured enthalpies usually start from red P or else from white P, which lies higher).", "No lower state came from starting with parallel or opposed spins."]}, "run_times": {"relaxation_and_ground_state": ["The learned potential PET-OMat, first guess at the structure, which DFT may not use (6 atoms): 13 s on 4 vCPUs (AMD EPYC).", "r²SCAN single point, 11 runs: from 7 s (6 atoms, 450 k-points, light settings) to 22 s (12 atoms, 225 k-points, spin-polarised, light settings) on 4 vCPUs, summing to 2.5 min.", "r²SCAN single point, 2 runs (12 atoms, 288 k-points, spin-polarised, light settings): 16 s each on 16 vCPUs (AMD EPYC).", "r²SCAN relaxation (6 atoms, 450 k-points, 5 steps): 17 s on 4 vCPUs (AMD EPYC).", "r²SCAN relaxation (6 atoms, 882 k-points, 4 steps): 10 s on 16 vCPUs (AMD EPYC).", "r²SCAN single point with band energies (6 atoms, 500 k-points, bands at 263 k-points): 18 s on 4 vCPUs (AMD EPYC).", "Together these used 24 vCPU-minutes."]}}